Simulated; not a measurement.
{"formula": "Na6MnS4", "space_group": "P6_3mc", "property": "band gap", "method": {"name": "HSE06, without phonons or spin–orbit coupling", "program": "dft", "known_error": "In our tests on eight chalcogenides of divalent manganese, HSE06 missed the measured gap by 0.3 eV on average, and was about 1 eV too narrow in the one oxide."}, "notes": ["Whether the gap is direct is judged in the zone of the magnetic cell, which is twice as large as the crystal's primitive cell and folds its bands.", "Excitations within a partly filled d shell can absorb light far below this gap.", "The remaining notes are on the crystal's structure and ground state.", "r²SCAN can choose the wrong magnetic order, or give one to a crystal that really has none."], "caution": "The crystal's structure or ground state is in some doubt; see the notes after the results.", "structure": {"cell": {"a": 8.956, "c": 6.919}, "sites": [["Na", "6c", 0.1464, 0.8536, 0], ["Na", "6c", 0.4679, 0.5321, 0.3312], ["Mn", "2b", "1/3", "2/3", 0.7137], ["S", "2b", "1/3", "2/3", 0.0617], ["S", "6c", 0.1862, 0.8138, 0.6049]], "relaxed_in": "r²SCAN", "starting_structure": "a measured one from the Crystallography Open Database"}, "values": {"band_gap_eV": 3.01, "gap_type": "direct", "least_direct_gap_eV": 3.01}, "ground_state": {"method": "r²SCAN", "program": "dft", "energy_above_hull_meV_per_atom": 0, "band_gap_eV": 2.35, "magnetic_order": "antiferromagnetic"}, "notes_on_the_results": {"notes": ["The remaining notes are on the crystal's structure and ground state.", "Learned potentials relaxed some other structures of this formula and put them higher, and DFT didn't calculate them, so one may still be lower."]}, "run_times": {"this_property": ["HSE06 single point (44 atoms, 2×2×2 k-mesh, spin-polarised): 53 s on 32 vCPUs (AMD EPYC)."]}}